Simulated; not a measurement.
{"formula": "C15H19ClN2OS", "space_group": "P-1", "property": "electric field gradients and quadrupole couplings", "method": {"name": "r²SCAN+rVV10", "program": "dft", "known_error": "In our tests on 74 crystals, 83 quadrupole couplings of various elements lay typically 10% from the measured ones, and within 25% four times in five, though small ones can be far off."}, "notes": ["The gradients are for atoms at rest. Vzz is the tensor's principal value of largest size. A coupling is the size of eQVzz/h, for the isotope's tabulated quadrupole moment Q (Stone, IAEA, INDC(NDS)-0833, 2021). A site's number counts its element's sites in the structure's order.", "Our tests had no ²H, and no ¹⁴N in a molecule. Where water or a CH₃, NH₃ or NH₄ group turns, a measured coupling is an average, and can be far smaller.", "The remaining notes are on the crystal's structure and ground state.", "In a crystal of molecules, the gap in r²SCAN+rVV10 was typically 35 to 45% narrower than by G₀W₀ in our tests."], "caution": "Some of these results are doubtful; see the notes after them.", "values": {"sites": {"C1": {"Vzz_1e21_V_per_m2": 2.51, "asymmetry": 0.26}, "C2": {"Vzz_1e21_V_per_m2": 3.61, "asymmetry": 0.11}, "C3": {"Vzz_1e21_V_per_m2": 2.1, "asymmetry": 0.56}, "C4": {"Vzz_1e21_V_per_m2": 3.2, "asymmetry": 0.06}, "C5": {"Vzz_1e21_V_per_m2": 3.2, "asymmetry": 0.02}, "C6": {"Vzz_1e21_V_per_m2": -3.76, "asymmetry": 0.57}, "C7": {"Vzz_1e21_V_per_m2": -0.62, "asymmetry": 0.76}, "C8": {"Vzz_1e21_V_per_m2": 3.28, "asymmetry": 0.74}, "C9": {"Vzz_1e21_V_per_m2": 2.75, "asymmetry": 0.29}, "C10": {"Vzz_1e21_V_per_m2": -0.46, "asymmetry": 0.43}, "C11": {"Vzz_1e21_V_per_m2": -0.35, "asymmetry": 0.92}, "C12": {"Vzz_1e21_V_per_m2": 0.66, "asymmetry": 0.93}, "C13": {"Vzz_1e21_V_per_m2": 3.42, "asymmetry": 0.25}, "C14": {"Vzz_1e21_V_per_m2": 1.98, "asymmetry": 0.9}, "C15": {"Vzz_1e21_V_per_m2": -0.45, "asymmetry": 0.75}, "H1": {"Vzz_1e21_V_per_m2": 2.83, "asymmetry": 0.07, "isotope": "2H", "quadrupole_coupling_size_MHz": 0.195, "highest_NQR_line_MHz": 0.15}, "H2": {"Vzz_1e21_V_per_m2": 2.76, "asymmetry": 0.03, "isotope": "2H", "quadrupole_coupling_size_MHz": 0.191, "highest_NQR_line_MHz": 0.144}, "H3": {"Vzz_1e21_V_per_m2": 2.73, "asymmetry": 0.02, "isotope": "2H", "quadrupole_coupling_size_MHz": 0.189, "highest_NQR_line_MHz": 0.142}, "H4": {"Vzz_1e21_V_per_m2": 2.89, "asymmetry": 0.07, "isotope": "2H", "quadrupole_coupling_size_MHz": 0.2, "highest_NQR_line_MHz": 0.153}, "H5": {"Vzz_1e21_V_per_m2": 2.69, "asymmetry": 0.04, "isotope": "2H", "quadrupole_coupling_size_MHz": 0.186, "highest_NQR_line_MHz": 0.141}, "H6": {"Vzz_1e21_V_per_m2": 2.79, "asymmetry": 0.07, "isotope": "2H", "quadrupole_coupling_size_MHz": 0.193, "highest_NQR_line_MHz": 0.148}, "H7": {"Vzz_1e21_V_per_m2": 2.79, "asymmetry": 0.05, "isotope": "2H", "quadrupole_coupling_size_MHz": 0.193, "highest_NQR_line_MHz": 0.147}, "H8": {"Vzz_1e21_V_per_m2": 2.82, "asymmetry": 0.08, "isotope": "2H", "quadrupole_coupling_size_MHz": 0.195, "highest_NQR_line_MHz": 0.15}, "H9": {"Vzz_1e21_V_per_m2": 2.76, "asymmetry": 0.01, "isotope": "2H", "quadrupole_coupling_size_MHz": 0.191, "highest_NQR_line_MHz": 0.144}, "H10": {"Vzz_1e21_V_per_m2": 2.77, "asymmetry": 0.03, "isotope": "2H", "quadrupole_coupling_size_MHz": 0.192, "highest_NQR_line_MHz": 0.145}, "H11": {"Vzz_1e21_V_per_m2": 2.93, "asymmetry": 0.21, "isotope": "2H", "quadrupole_coupling_size_MHz": 0.203, "highest_NQR_line_MHz": 0.163}, "H12": {"Vzz_1e21_V_per_m2": 2.86, "asymmetry": 0.05, "isotope": "2H", "quadrupole_coupling_size_MHz": 0.198, "highest_NQR_line_MHz": 0.151}, "H13": {"Vzz_1e21_V_per_m2": 2.76, "asymmetry": 0.02, "isotope": "2H", "quadrupole_coupling_size_MHz": 0.191, "highest_NQR_line_MHz": 0.144}, "H14": {"Vzz_1e21_V_per_m2": 2.78, "asymmetry": 0.05, "isotope": "2H", "quadrupole_coupling_size_MHz": 0.192, "highest_NQR_line_MHz": 0.147}, "H15": {"Vzz_1e21_V_per_m2": 2.75, "asymmetry": 0.01, "isotope": "2H", "quadrupole_coupling_size_MHz": 0.19, "highest_NQR_line_MHz": 0.143}, "H16": {"Vzz_1e21_V_per_m2": 2.67, "asymmetry": 0.02, "isotope": "2H", "quadrupole_coupling_size_MHz": 0.184, "highest_NQR_line_MHz": 0.139}, "H17": {"Vzz_1e21_V_per_m2": 2.73, "asymmetry": 0.02, "isotope": "2H", "quadrupole_coupling_size_MHz": 0.189, "highest_NQR_line_MHz": 0.142}, "H18": {"Vzz_1e21_V_per_m2": 2.7, "asymmetry": 0.01, "isotope": "2H", "quadrupole_coupling_size_MHz": 0.187, "highest_NQR_line_MHz": 0.14}, "H19": {"Vzz_1e21_V_per_m2": 2.61, "asymmetry": 0.07, "isotope": "2H", "quadrupole_coupling_size_MHz": 0.18, "highest_NQR_line_MHz": 0.138}, "O": {"Vzz_1e21_V_per_m2": -15.6, "asymmetry": 0.11, "isotope": "17O", "quadrupole_coupling_size_MHz": 9.65, "highest_NQR_line_MHz": 2.89}, "N1": {"Vzz_1e21_V_per_m2": -6.89, "asymmetry": 0.16, "isotope": "14N", "quadrupole_coupling_size_MHz": 3.4, "highest_NQR_line_MHz": 2.69}, "N2": {"Vzz_1e21_V_per_m2": -7.61, "asymmetry": 0.42, "isotope": "14N", "quadrupole_coupling_size_MHz": 3.76, "highest_NQR_line_MHz": 3.22}, "S": {"Vzz_1e21_V_per_m2": 20.4, "asymmetry": 0.71, "isotope": "33S", "quadrupole_coupling_size_MHz": 34.2, "highest_NQR_line_MHz": 18.5}, "Cl": {"Vzz_1e21_V_per_m2": 34.5, "asymmetry": 0.13, "Vzz_axis": "towards a neighbouring C", "isotope": "35Cl", "quadrupole_coupling_size_MHz": 68.2, "highest_NQR_line_MHz": 34.2}}}, "structure": {"cell": {"a": 4.786, "b": 11.247, "c": 14.868, "alpha": 69.95, "beta": 84.02, "gamma": 80.98}, "sites": [["C", "2i", 0.0119, 0.0498, 0.3551], ["C", "2i", 0.0533, 0.6051, 0.0804], ["C", "2i", 0.0688, 0.1277, 0.1823], ["C", "2i", 0.1225, 0.9514, 0.8227], ["C", "2i", 0.1307, 0.1294, 0.2715], ["C", "2i", 0.1739, 0.0298, 0.6517], ["C", "2i", 0.1713, 0.3945, 0.7088], ["C", "2i", 0.2063, 0.2118, 0.0945], ["C", "2i", 0.2464, 0.03, 0.7396], ["C", "2i", 0.2684, 0.6096, 0.5944], ["C", "2i", 0.2949, 0.4671, 0.6099], ["C", "2i", 0.2853, 0.5614, 0.7731], ["C", "2i", 0.3166, 0.4191, 0.7864], ["C", "2i", 0.3486, 0.2277, 0.9274], ["C", "2i", 0.4068, 0.6339, 0.6735], ["H", "2i", 0.0216, 0.5351, 0.0484], ["H", "2i", 0.0564, 0.5741, 0.286], ["H", "2i", 0.0438, 0.6489, 0.5944], ["H", "2i", 0.0649, 0.0495, 0.4242], ["H", "2i", 0.0617, 0.5987, 0.7802], ["H", "2i", 0.1581, 0.681, 0.0286], ["H", "2i", 0.1784, 0.9514, 0.8916], ["H", "2i", 0.1891, 0.5575, 0.1402], ["H", "2i", 0.1904, 0.4496, 0.5544], ["H", "2i", 0.1968, 0.292, 0.7211], ["H", "2i", 0.2789, 0.0657, 0.0383], ["H", "2i", 0.2772, 0.1921, 0.2745], ["H", "2i", 0.3622, 0.6603, 0.5241], ["H", "2i", 0.3974, 0.09, 0.7438], ["H", "2i", 0.3781, 0.736, 0.6632], ["H", "2i", 0.392, 0.5773, 0.8289], ["H", "2i", 0.3643, 0.3958, 0.3314], ["H", "2i", 0.5194, 0.4295, 0.6036], ["H", "2i", 0.459, 0.6166, 0.2195], ["O", "2i", 0.2791, 0.3135, 0.0891], ["N", "2i", 0.2148, 0.3431, 0.8828], ["N", "2i", 0.245, 0.1635, 0.0194], ["S", "2i", 0.3728, 0.8463, 0.1213], ["Cl", "2i", 0.3223, 0.1321, 0.5478]], "relaxed_in": "r²SCAN+rVV10", "starting_structure": "a measured one from the Crystallography Open Database"}, "ground_state": {"method": "r²SCAN+rVV10", "program": "dft", "energy_above_hull_meV_per_atom": 174, "magnetic_order": "none"}, "notes_on_the_results": {"notes": ["By Löwdin's projections, Cl's p orbital along the axis of Vzz holds 1.28 electrons, and the two across it 1.93 each on average. These counts move charge from anions to cations, so they compare only between sites with like neighbours, and to about 0.03 electron. In our tests such counts followed large changes of a gradient, but not always those of about 10%.", "Where the asymmetry is near 1, Vzz's sign and axis say little.", "The remaining notes are on the crystal's structure and ground state.", "Its volume ends 7% smaller than in the measured structure from which it began. The calculation leaves out thermal and zero-point expansion."]}, "run_times": {"this_property": ["r²SCAN+rVV10 single point with electric field gradients (78 atoms, 60 k-points): 42 s on 16 vCPUs (Intel Xeon).", "r²SCAN+rVV10 single point (78 atoms, 60 k-points): 52 s on 16 vCPUs (AMD EPYC).", "Together these used 25 vCPU-minutes."]}}